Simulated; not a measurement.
{"formula": "K3BiCd2O6", "space_group": "C2/m", "property": "effective masses", "method": {"name": "r²SCAN without spin–orbit coupling or phonons, as the bare bands' conductivity masses, averaged over each edge's carriers at 300 K", "program": "The DFT code and BoltzTraP2 26.3.1", "known_error": "We have no test on bands as narrow as its holes', whose masses depend strongly on the functional, and whose real carriers often hop as small polarons, while in our tests the electrons' masses of 12 semiconductors were 8% off HSE06's."}, "notes": ["A carrier's mass is the harmonic mean over directions.", "The distance to the next band is the least at one k-point, among the states within 0.1 eV of the edge.", "Spin–orbit coupling on its heavy atoms can change the masses markedly.", "Coordinates of k are in the reciprocal axes of the conventional cell.", "The remaining notes are on the crystal's structure and ground state.", "The gap of an oxide of Zn, Cd, In or tetravalent Sn in r²SCAN is often half the real one."], "values": {"electron_mass_mₑ": 0.42, "electron_masses_by_direction_mₑ": {"at 4° from a": 0.38, "along b": 0.4, "at 4° from the normal to the ab plane": 0.5}, "electron_density_of_states_mass_mₑ": 0.41, "effective_density_of_conduction_states_at_300_K_per_cm3": 6.6e+18, "conduction_bottom_at": "Γ", "distance_to_the_next_conduction_band_eV": 3.16, "hole_mass_mₑ": 3.7, "hole_masses_by_direction_mₑ": {"at 6° from a": 2.2, "along b": 4.7, "at 6° from the normal to the ab plane": 7.8}, "hole_density_of_states_mass_mₑ": 8.1, "effective_density_of_valence_states_at_300_K_per_cm3": 5.7e+20, "valence_top_at": "near k = (0.62, 0, 0.01)", "distance_to_the_next_valence_band_eV": 0.0}, "structure": {"cell": {"a": 5.889, "b": 10.199, "c": 6.398, "beta": 107.76}, "sites": [["K", "2a", 0, 0, 0], ["K", "4g", 0, 0.3244, 0], ["Bi", "2d", 0, 0.5, 0.5], ["Cd", "4h", 0, 0.166, 0.5], ["O", "4i", 0.2609, 0, 0.6949], ["O", "8j", 0.2172, 0.3472, 0.6915]], "relaxed_in": "r²SCAN", "starting_structure": "a calculated one from the Alexandria database"}, "ground_state": {"method": "r²SCAN", "program": "dft", "energy_above_hull_meV_per_atom": 0, "magnetic_order": "none"}, "run_times": {"this_property": ["r²SCAN single point with band energies, 5 runs (12 atoms, 60 k-points): from 7 s (bands at 88 k-points) to 14 s (bands at 320 k-points) on 16 vCPUs (Intel Xeon), summing to 60 s.", "r²SCAN single point with band energies (12 atoms, 60 k-points, bands at 1 k-point): 8 s on 4 vCPUs (Intel Xeon).", "BoltzTraP2, band interpolation and Boltzmann transport (12 atoms, 5 bands, 600 irreducible k-points): 7 s on 4 vCPUs (AMD EPYC).", "Together these used 17 vCPU-minutes."]}}